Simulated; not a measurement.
{"formula": "Sr2YbSbO6", "space_group": "P2_1/c", "property": "effective masses", "method": {"name": "r²SCAN without spin–orbit coupling or phonons, as the bare bands' conductivity masses, averaged over each edge's carriers at 300 K", "program": "The DFT code and BoltzTraP2 26.3.1"}, "notes": ["A carrier's mass is the harmonic mean over directions.", "The distance to the next band is the least at one k-point, among the states within 0.1 eV of the edge.", "A density-of-states mass is that of one band with both spins which would hold as many carriers.", "Spin–orbit coupling on its heavy atoms can change the masses markedly.", "The moments are held in their order, which a real crystal may have lost at 300 K. Another order, even of nearly the same energy, can halve or double a heavy mass.", "Values are capped at 50 mₑ. A heavier mass is only rough, and the interpolation's noise can make it far too light.", "Coordinates of k are in the reciprocal axes of the conventional cell.", "The remaining notes are on the crystal's structure and ground state.", "r²SCAN binds trivalent Yb too weakly, by about 0.6 eV for each Yb atom beyond its usual error, and divalent YbCl₂ by 0.4, in our tests against measurement. It also puts Yb's filled 4f levels too high, which narrows the gap of a compound of divalent Yb or closes it.", "Beside the open 4f shell of trivalent Ce, Eu or Yb, the gap in r²SCAN usually opens at the 4f levels, and was 4 to 8 times too narrow in our tests on five oxides.", "With spin–orbit coupling a gap in r²SCAN is usually too narrow, so it needn't be nearer the real one than the gap without.", "r²SCAN can choose the wrong magnetic order, or give one to a crystal that really has none."], "caution": "Some of these results are doubtful; see the notes after them.", "structure": {"cell": {"a": 5.793, "b": 5.814, "c": 10.016, "beta": 125.12}, "sites": [["Sr", "4e", 0.2572, 0.0294, 0.7505], ["Yb", "2a", 0, 0, 0], ["Sb", "2d", 0.5, 0, 0.5], ["O", "4e", 0.1911, 0.0179, 0.2631], ["O", "4e", 0.2668, 0.7055, 0.0365], ["O", "4e", 0.3372, 0.2285, 0.0396]], "relaxed_in": "r²SCAN", "starting_structure": "a calculated one from the Materials Project"}, "values": {"electron_mass_mₑ": 32, "electron_masses_by_direction_mₑ": {"along b": 15, "at 8° from the normal to the ab plane": "over 50", "at 8° from a": "over 50"}, "electron_density_of_states_mass_mₑ": 18, "effective_density_of_conduction_states_at_300_K_per_cm3": 2e+21, "conduction_bottom_at": "near k = (0.48, 0.4, 0.02)", "distance_to_the_next_conduction_band_of_its_spin_eV": 0.0, "distance_to_the_conduction_bottom_of_the_other_spin_eV": 2.97, "hole_mass_mₑ": 5.0, "hole_masses_by_direction_mₑ": {"along b": 4.3, "at 7° from the normal to the ab plane": 4.6, "at 7° from a": 6.6}, "hole_density_of_states_mass_mₑ": 3.1, "effective_density_of_valence_states_at_300_K_per_cm3": 1.4e+20, "valence_top_at": "zone-boundary point k = (0.5, 0, 0)", "distance_to_the_next_valence_band_of_its_spin_eV": 0.0, "distance_to_the_valence_top_of_the_other_spin_eV": 0.45}, "ground_state": {"method": "r²SCAN", "program": "dft", "energy_above_hull_meV_per_atom": 0, "magnetic_order": "ferromagnetic", "kind_of_order_is_decided_in_this_method": false}, "notes_on_the_results": {"notes": ["Electrons, whose edge lies at a point near k = (0.48, 0.4, 0.02): 14.7 mₑ along b, 69 at 8° from the normal to the ab plane and 93 at 8° from a, with a harmonic mean of 32.1. Their density-of-states mass, that of one band with both spins which would hold as many carriers as all their valleys do, is 18.3 mₑ. At the edge's own wavevector, the next band of its spin lies 0.03 eV higher. Among the states within 0.1 eV of the edge, that vertical distance falls to zero. The other spin's edge lies about 2.97 eV higher.", "HSE06 puts the conduction bottom at zone-boundary point k = (0, 0.5, 0), so the electrons' masses may differ from these.", "The gap of these bands, 0.91 eV, is well under HSE06's, 5.02, so their edges may be other states than the real ones, or have other shapes.", "The remaining notes are on the crystal's structure and ground state.", "Learned potentials relaxed some other structures of this formula and put them higher, and DFT didn't calculate them, so one may still be lower.", "The magnetic order is undecided, since the lowest states are too close to rank with confidence."], "on_the_method": {"known_error": "We have no test on magnets or on bands as narrow as its electrons' and holes', whose masses depend strongly on the functional, and whose real carriers often hop as small polarons."}}, "run_times": {"this_property": ["r²SCAN single point with band energies, 6 runs (20 atoms, 192 k-points, spin-polarised): from 4.8 min (bands at 14 k-points) to 7.3 min (bands at 320 k-points) on 16 vCPUs (AMD EPYC), summing to 35 min.", "BoltzTraP2, band interpolation and Boltzmann transport (20 atoms, 9 bands, 328 irreducible k-points): 6 s on 4 vCPUs (Intel Xeon).", "Together these used 9.4 vCPU-hours."]}}